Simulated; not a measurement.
{"formula": "KTlSrCl6", "space_group": "P-31c", "property": "electric field gradients and quadrupole couplings", "method": {"name": "r²SCAN+rVV10", "program": "dft", "known_error": "In our tests on 74 crystals, 83 quadrupole couplings of various elements lay typically 10% from the measured ones, and within 25% four times in five, though small ones can be far off."}, "notes": ["The gradients are for atoms at rest. Vzz is the tensor's principal value of largest size. A coupling is the size of eQVzz/h, for the isotope's tabulated quadrupole moment Q (Stone, IAEA, INDC(NDS)-0833, 2021).", "Spin–orbit coupling is left out, which can move the gradients at and beside Tl. In our tests it moved some heavy elements' by next to nothing, and Bi's in Bi₂Se₃ by over half.", "We haven't compared a gradient at Tl with measurement, so the known error doesn't cover it.", "The remaining notes are on the crystal's structure and ground state.", "The gap of a halide in r²SCAN+rVV10 is typically 25 to 35% too narrow, by our tests."], "values": {"sites": {"K": {"Vzz_1e21_V_per_m2": 0.27, "asymmetry": 0.0, "isotope": "39K", "quadrupole_coupling_size_MHz": 0.399, "highest_NQR_line_MHz": 0.2}, "Tl": {"Vzz_1e21_V_per_m2": 0.164, "asymmetry": 0.0}, "Sr": {"Vzz_1e21_V_per_m2": 2.73, "asymmetry": 0.0, "isotope": "87Sr", "quadrupole_coupling_size_MHz": 20.1, "highest_NQR_line_MHz": 3.35}, "Cl": {"Vzz_1e21_V_per_m2": 12.6, "asymmetry": 0.32, "Vzz_axis": "towards a neighbouring Tl", "isotope": "35Cl", "quadrupole_coupling_size_MHz": 24.9, "highest_NQR_line_MHz": 12.7}}}, "structure": {"cell": {"a": 7.191, "c": 12.611}, "sites": [["K", "2b", 0, 0, 0], ["Tl", "2c", "1/3", "2/3", 0.25], ["Sr", "2d", "2/3", "1/3", 0.25], ["Cl", "12i", 0.0302, 0.3789, 0.1304]], "relaxed_in": "r²SCAN+rVV10", "starting_structure": "a calculated one from the Alexandria database"}, "ground_state": {"method": "r²SCAN+rVV10", "program": "dft", "energy_above_hull_meV_per_atom": 43, "magnetic_order": "none"}, "notes_on_the_results": {"notes": ["By Löwdin's projections, Cl's p orbital along the axis of Vzz holds 1.68 electrons, and the two across it 1.90 each on average. These counts move charge from anions to cations, so they compare only between sites with like neighbours, and to about 0.03 electron. In our tests such counts followed large changes of a gradient, but not always those of about 10%."]}, "run_times": {"this_property": ["r²SCAN+rVV10 single point with electric field gradients (18 atoms, 75 k-points): 16 s on 16 vCPUs (Intel Xeon).", "r²SCAN+rVV10 single point (18 atoms, 75 k-points): 14 s on 16 vCPUs (Intel Xeon).", "Together these used 8.0 vCPU-minutes."]}}